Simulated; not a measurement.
{"film": "amorphous MgAl₂O₄", "guest": "Bi", "method": "Plane-wave PAW DFT in our DFT code, at Γ, in fixed periodic cells with one added atom of the guest. Many starts were proposed by a learned potential, and r²SCAN found every structure here, with a cutoff of 330 eV, coarse grids and a held total spin. Energies are single points at those structures, with a free spin and the program's search for lower electronic states, in r²SCAN, r²SCAN+rVV10 and PBEsol at 570 eV, and in HSE06 and DD-PBE0 at 510 eV. (The cutoffs are smooth, and the program's warnings quote their upper ends, 10% higher.) Another method may prefer another site, spin or path than r²SCAN's. DD-PBE0 is PBE0 with 1/ε∞ of exact exchange, here 0.36. A full shell with a wide gap was tested for a magnetic state only in r²SCAN. There is no spin–orbit coupling, and no thermal or zero-point term. A cell's highest filled and lowest empty Kohn–Sham levels are given where they lie at the guest, shifted for its images, which can put them outside the gap.", "cells": "The film is modelled by 6 periodic cells, with no surface, which were chosen from 8 for a low energy and a wide gap. First the learned potential PET-MAD-S 1.6 quenched them from the melt at a median rate of about 60 K/ps, with springs to keep hot anions from pairing. r²SCAN, in an earlier build of our DFT code, then aged each by keeping whichever of over 100 local disturbances lowered it, and r²SCAN+rVV10 relaxed it to zero stress. This record uses 2 of them.", "check_against_measurements": "We found no measured energy of solution or charge level to check these against. Ten ions' bonds in silica, two silicate glasses and As₂Se₃ were a mean of 3.7% from those in X-ray absorption, and mostly too long, which missed our mark of 3%. The measured ions have compensating charges nearby, which these lack, and six are in a glass of another composition.", "known_errors": "Cells scatter by a median 0.14 eV, and in 10 trials another seed's first search moved the stablest energy by a mean of 0.15 eV (each about 6% of a typical one), and at worst by 0.65 eV. In cells four times as large, 9 energies at charge +1 moved by a mean of 0.02 eV (about 1%), 16 at +2 by 0.10 eV (2%), and 10 at higher charges by 0.25 eV (5%), and at worst by 0.53 eV. About a tenth of charged sites have a potential that is centred away from the guest, and can be further off. VASP's r²SCAN, at the same structures, differed from 21 energies of solution by a mean of 0.04 eV (1.5%). A search twice as hard found a site over 0.1 eV lower for 16 of 81 charges, and ended that much higher for 3. Real films have rarer and deeper sites, and other defects, than a few small cells do, and their density may differ.", "film_alone": {"atoms_in_a_cell": {"Al": 30, "Mg": 15, "O": 60}, "density_g_per_cm3": 3.11, "r²SCAN_permittivity_at_Γ_as_a_median_of_three_cells": {"static": 8.49, "optical": 2.79}, "gap_at_Γ_eV": {"r²SCAN": 4.29, "r²SCAN+rVV10": 4.22, "PBEsol": 3.54, "HSE06": 5.33, "DD-PBE0": 7.17}}, "definitions": "An energy of solution is that of moving one atom from its own crystal (rhombohedral Bi, relaxed in each semilocal method on a dense mesh), or from the vacuum, to the lowest site found in a cell. Any electrons go to or from the middle of that method's gap. A real contact sets another Fermi level, and each eV higher adds the charge × 1 eV, so a negative energy needn't mean that the metal dissolves. A charge is the whole cell's, and needn't be the guest's oxidation state. Its images are corrected by Kumagai and Oba's scheme. Charges from −1 to +4 were tried. A learned potential relaxed over 100 starts in a cell, in its voids and its bonds, and at each charge r²SCAN relaxed the lowest few and some others. In cell 1 r²SCAN also started from low sites found there for Mn, V, Cr and Sb. In cell 2 r²SCAN also started from low sites found there for Sb, Sn and Nb. The guest replaces no atom, so a slow reaction with the film could end lower. A charge has values only if r²SCAN leaves no loose electron, hole or spin in the film in at least half of the cells, though the film's own bonds may take up or give a pair of electrons. A level under 0 or over the gap lies in a band. Two of the film's atoms count as bonded up to 0.33 Å over their covalent radii's sum, unless both are Si, Ge, B or P and they share two or more N, O or C neighbours. A bond is listed as broken or made only if their distance also changes by over 0.5 Å, and a metal's contacts with metals, Si or Ge aren't listed.", "stablest_charge_at_mid-gap": {"r²SCAN": "+3", "r²SCAN+rVV10": "+3", "PBEsol": "+3", "HSE06": "+3", "DD-PBE0": "+3"}, "its_mean_energy_of_solution_eV": {"from_its_crystal": {"r²SCAN": 2.55, "r²SCAN+rVV10": 2.15, "PBEsol": 1.67}, "from_the_free_atom": {"r²SCAN": 0.27, "r²SCAN+rVV10": -0.4, "PBEsol": -1.23, "HSE06": -0.33, "DD-PBE0": -0.65}}, "references'_moments_μB": {"the_free_atom": 3.0}, "mean_charge_levels_over_the_valence_edge_eV": {"r²SCAN": {"+4/+3": -0.99, "+3/+2": 2.25, "+2/+1": 2.57, "+1/0": 3.29, "0/−1": 3.4}, "r²SCAN+rVV10": {"+4/+3": -1.02, "+3/+2": 2.26, "+2/+1": 2.58, "+1/0": 3.27, "0/−1": 3.38}, "PBEsol": {"+4/+3": -1.35, "+3/+2": 2.24, "+2/+1": 2.27, "+1/−1": 2.98}, "HSE06": {"+4/+3": -0.21, "+3/+2": 3.06, "+2/+1": 3.23, "+1/0": 4.14, "0/−1": 4.19}, "DD-PBE0": {"+4/+3": 0.91, "+3/+2": 4.02, "+2/+1": 4.23, "+1/0": 5.19, "0/−1": 5.37}}, "methods_agree_on": {"the_stablest_charge": true, "the_sign_from_its_crystal": true, "the_sign_from_the_free_atom": false}, "by_charge": {"−1": {"mean_from_its_crystal_eV": {"r²SCAN": 5.48, "r²SCAN+rVV10": 5.21, "PBEsol": 5.06}, "mean_from_the_free_atom_eV": {"r²SCAN": 3.2, "r²SCAN+rVV10": 2.67, "PBEsol": 2.16, "HSE06": 3.63, "DD-PBE0": 3.82}, "r²SCAN_lowest_sites": {"cell 1": {"from_its_crystal_eV": 6.37, "charge_correction_in_that_eV": 0.22, "film's_bonds_changed": {"broken": {"Al–O": 1, "Mg–O": 3}, "made": {"Al–O": 1, "Mg–O": 3}}, "neighbours_Å": "O 2.34, O 2.64, Mg 2.68, Al 2.83, Mg 2.84, Al 3.10", "guest's_Bader_charge_e": -0.7, "cell's_moment_μB": 0, "highest_filled_level": {"over_the_film's_valence_edge_eV": 3.13, "share_on_the_guest": 0.42}, "atoms_within_3.6_Å_of_the_guest_xyz": "O -1.42 1.85 0.15; O 1.88 -1.29 -1.33; Mg -0.31 0.08 -2.66; Al 1.92 1.66 -1.25; Mg 1.91 0.80 1.94; O 0.52 -2.81 0.35; Al -0.01 2.79 0.85; Mg -2.28 0.84 1.69; O -2.79 -0.79 0.68; O -0.61 -1.85 -2.32; Al 1.38 -2.13 1.77; Al 0.76 -2.67 -1.47; O 3.07 0.89 0.13; O 0.95 3.08 -0.71; O 1.22 -0.83 2.98; O 1.17 1.30 -2.84; O -2.01 1.03 -2.51; Al 3.34 -0.80 -0.43; Al -2.48 2.15 -1.22; O -1.03 2.30 2.50"}, "cell 2": {"from_its_crystal_eV": 4.59, "charge_correction_in_that_eV": 0.15, "film's_bonds_changed": {"broken": {"Al–O": 1, "Mg–O": 5}, "made": {"Al–O": 1, "Mg–O": 5}}, "neighbours_Å": "O 2.49, Al 2.85, Mg 2.97, Al 2.98, Al 3.16", "guest's_Bader_charge_e": -0.66, "cell's_moment_μB": 0, "highest_filled_level": {"over_the_film's_valence_edge_eV": 2.93, "share_on_the_guest": 0.48}, "lowest_empty_level": {"over_the_film's_valence_edge_eV": 4.54, "share_on_the_guest": 0.4}, "atoms_within_3.6_Å_of_the_guest_xyz": "O 0.27 1.17 2.18; Al -1.24 -0.01 2.56; O 0.26 -2.04 -2.00; Mg -2.90 -0.63 0.09; Al 2.28 -1.70 0.88; O 1.98 2.25 -0.31; Mg 2.20 1.48 1.45; Al -2.16 1.23 -1.95; O -1.11 0.36 -3.08; O 1.11 -3.03 0.76; O 2.81 -1.52 -0.89; Al -1.18 -1.36 -2.78; O -3.01 1.37 -0.35; O -2.50 -1.54 -1.62; O 1.75 0.55 -2.87; O -2.70 -1.06 1.97; Al 0.67 -3.33 -0.89"}}}, "0": {"mean_from_its_crystal_eV": {"r²SCAN": 4.22, "r²SCAN+rVV10": 3.94, "PBEsol": 3.99}, "mean_from_the_free_atom_eV": {"r²SCAN": 1.94, "r²SCAN+rVV10": 1.39, "PBEsol": 1.09, "HSE06": 2.1, "DD-PBE0": 2.04}, "r²SCAN_lowest_sites": {"cell 1": {"from_its_crystal_eV": 4.87, "film's_bonds_changed": {"broken": {"Al–O": 3, "Mg–O": 9}, "made": {"Al–O": 6, "Mg–O": 10}}, "neighbours_Å": "O 2.28, O 2.71, Mg 2.98, Al 3.02", "guest's_Bader_charge_e": 0.06, "cell's_moment_μB": 1.0, "guest's_Hirshfeld_moment_μB": 0.58, "highest_filled_level": {"over_the_film's_valence_edge_eV": 3.01, "share_on_the_guest": 0.51}, "lowest_empty_level": {"over_the_film's_valence_edge_eV": 4.32, "share_on_the_guest": 0.46}, "atoms_within_3.6_Å_of_the_guest_xyz": "O -0.85 -1.35 1.62; O 0.38 2.27 -1.43; O 1.49 -0.56 2.26; O 2.69 1.02 -0.52; Mg -1.32 1.52 -2.20; Al -0.45 2.58 1.50; O 1.33 2.38 1.42; Al 0.69 -2.29 1.97; Al 1.83 2.54 -0.36; Al -2.47 -1.79 1.15; O -2.84 1.17 -1.20; O -0.52 -2.36 -2.34; Al 0.86 0.77 3.23; Al -3.21 1.21 0.49; Al 1.12 -1.92 -2.72; O -0.66 1.72 3.03; O 0.46 -3.47 0.64; O -2.14 2.73 0.89; O 1.40 -0.27 -3.29"}, "cell 2": {"from_its_crystal_eV": 3.58, "film's_bonds_changed": "none", "neighbours_Å": "O 2.44, O 2.65, Al 2.86, Mg 3.04", "guest's_Bader_charge_e": 0.02, "cell's_moment_μB": 1.0, "guest's_Hirshfeld_moment_μB": 0.6, "highest_filled_level": {"over_the_film's_valence_edge_eV": 2.42, "share_on_the_guest": 0.53}, "lowest_empty_level": {"over_the_film's_valence_edge_eV": 3.79, "share_on_the_guest": 0.51}, "atoms_within_3.6_Å_of_the_guest_xyz": "O -0.09 1.32 2.05; O 0.19 -1.77 -1.96; Al 2.29 -1.50 0.82; O 1.63 2.38 -0.29; Mg 1.94 1.72 1.56; Mg -3.01 -0.42 -0.09; O 1.04 -2.78 0.72; Al -1.33 0.20 2.74; O -1.19 0.69 -2.86; O 2.85 -1.19 -0.94; O -2.57 -0.82 1.85; Al -1.17 -1.07 -2.89; O -2.89 1.55 -0.42; Al 0.54 -3.14 -0.91; O 1.54 0.87 -2.85; O -2.56 -1.45 -1.75; Mg 1.92 -1.10 -2.70; O 3.30 0.13 1.16"}}}, "+1": {"mean_from_its_crystal_eV": {"r²SCAN": 3.08, "r²SCAN+rVV10": 2.77, "PBEsol": 2.64}, "mean_from_the_free_atom_eV": {"r²SCAN": 0.8, "r²SCAN+rVV10": 0.23, "PBEsol": -0.26, "HSE06": 0.63, "DD-PBE0": 0.43}, "r²SCAN_lowest_sites": {"cell 1": {"from_its_crystal_eV": 3.5, "charge_correction_in_that_eV": 0.05, "film's_bonds_changed": {"broken": {"Al–O": 4, "Mg–O": 8}, "made": {"Al–O": 4, "Mg–O": 9}}, "neighbours_Å": "O 2.27, O 2.29, O 2.52, Al 3.10", "guest's_Bader_charge_e": 0.68, "cell's_moment_μB": 0, "highest_filled_level": {"over_the_film's_valence_edge_eV": 2.1, "share_on_the_guest": 0.49}, "atoms_within_3.6_Å_of_the_guest_xyz": "O 1.07 -0.38 1.97; O -1.22 -1.30 1.44; O 2.23 1.03 -0.58; O 0.03 2.34 -1.56; O 0.96 2.48 1.28; Al 0.23 -2.31 1.87; Al 1.46 2.63 -0.49; Al -0.82 2.65 1.39; Mg -1.65 1.59 -2.29; Al 0.49 0.84 3.15; O -0.91 -2.19 -2.35; Al 0.76 -1.87 -2.81; O 0.08 -3.45 0.54; Al -2.85 -1.75 1.04; O -3.11 1.04 -1.28; O -1.04 1.74 2.88; O 3.22 -1.37 0.39; O 1.05 -0.21 -3.38"}, "cell 2": {"from_its_crystal_eV": 2.66, "charge_correction_in_that_eV": 0.25, "film's_bonds_changed": {"broken": {"Mg–O": 4}, "made": {"Al–O": 1, "Mg–O": 3}}, "neighbours_Å": "O 2.32, O 2.48, O 2.56, Al 3.08, Al 3.26", "guest's_Bader_charge_e": 0.68, "cell's_moment_μB": 0, "highest_filled_level": {"over_the_film's_valence_edge_eV": 1.62, "share_on_the_guest": 0.48}, "lowest_empty_level": {"over_the_film's_valence_edge_eV": 3.7, "share_on_the_guest": 0.46}, "atoms_within_3.6_Å_of_the_guest_xyz": "O 1.46 1.80 0.12; O -0.15 0.78 2.36; O 1.25 0.29 -2.21; O -0.04 -2.31 -1.59; Mg 1.86 1.29 2.08; Al -2.46 0.93 -1.59; O -1.46 0.07 -2.78; Al 2.34 1.49 -1.51; O 2.53 -1.84 -0.47; Al 2.11 -2.09 1.34; Al -1.42 -1.65 -2.45; O 0.68 -3.08 1.21; Al -1.37 -0.34 3.10; O -3.24 1.04 0.05; O -2.41 -1.36 2.05; O 3.04 -0.42 1.58; O -2.74 -1.69 -1.26; Mg 1.69 -1.83 -2.43; Mg -3.37 -0.93 0.41"}}}, "+2": {"mean_from_its_crystal_eV": {"r²SCAN": 2.66, "r²SCAN+rVV10": 2.3, "PBEsol": 2.14}, "mean_from_the_free_atom_eV": {"r²SCAN": 0.38, "r²SCAN+rVV10": -0.25, "PBEsol": -0.76, "HSE06": 0.07, "DD-PBE0": -0.21}, "r²SCAN_lowest_sites": {"cell 1": {"from_its_crystal_eV": 3.25, "charge_correction_in_that_eV": 0.51, "film's_bonds_changed": {"broken": {"Al–O": 3, "Mg–O": 7}, "made": {"Al–O": 3, "Mg–O": 8}}, "neighbours_Å": "O 2.24, O 2.25, O 2.39", "guest's_Bader_charge_e": 1.32, "cell's_moment_μB": 1.0, "guest's_Hirshfeld_moment_μB": 0.6, "highest_filled_level": {"over_the_film's_valence_edge_eV": 1.09, "share_on_the_guest": 0.53}, "lowest_empty_level": {"over_the_film's_valence_edge_eV": 2.57, "share_on_the_guest": 0.52}, "atoms_within_3.6_Å_of_the_guest_xyz": "O 0.87 -0.30 2.04; O -1.37 -1.17 1.36; O 2.06 1.11 -0.48; O -0.20 2.43 -1.38; O 0.69 2.45 1.37; Al 0.05 -2.17 1.99; Al 1.25 2.72 -0.38; O -1.03 -1.99 -2.16; O 3.02 -1.28 0.50; Mg -1.83 1.71 -2.19; O -0.01 -3.28 0.61; Al 0.61 -1.80 -2.77; O 0.88 -0.11 -3.24; Al 0.31 0.94 3.23; Al -0.99 2.96 1.66; Mg 2.34 1.03 -2.49"}, "cell 2": {"from_its_crystal_eV": 2.07, "charge_correction_in_that_eV": 0.48, "film's_bonds_changed": {"broken": {"Al–O": 10, "Mg–O": 11}, "made": {"Al–O": 11, "Mg–O": 12}}, "neighbours_Å": "O 2.24, O 2.27, O 2.37", "guest's_Bader_charge_e": 1.34, "cell's_moment_μB": 1.0, "guest's_Hirshfeld_moment_μB": 0.58, "highest_filled_level": {"over_the_film's_valence_edge_eV": 2.27, "share_on_the_guest": 0.51}, "atoms_within_3.6_Å_of_the_guest_xyz": "O 1.75 -0.66 -1.22; O 1.16 -0.84 1.76; O -0.75 1.13 1.95; O 0.24 -2.86 0.29; O 0.53 2.65 -1.21; O 2.89 1.02 0.85; Al 3.08 0.37 -0.80; Al -2.37 0.34 2.16; O -0.74 -1.87 -2.56; Al 1.80 -2.49 1.30; O -2.73 1.66 -0.97; Mg 1.94 2.73 0.33; Mg 0.21 0.14 3.41; O -1.54 -1.18 2.86; Mg 1.15 -1.22 -3.04; O -3.30 -0.66 0.99; Al -0.36 -3.21 -1.40; Mg -0.81 -2.82 1.97"}}}, "+3": {"mean_from_its_crystal_eV": {"r²SCAN": 2.55, "r²SCAN+rVV10": 2.15, "PBEsol": 1.67}, "mean_from_the_free_atom_eV": {"r²SCAN": 0.27, "r²SCAN+rVV10": -0.4, "PBEsol": -1.23, "HSE06": -0.33, "DD-PBE0": -0.65}, "r²SCAN_lowest_sites": {"cell 1": {"from_its_crystal_eV": 3.62, "charge_correction_in_that_eV": 1.52, "film's_bonds_changed": {"broken": {"Mg–O": 5}, "made": {"Mg–O": 4}}, "neighbours_Å": "O 2.19, O 2.22, O 2.24, O 2.37, O 2.61", "guest's_Bader_charge_e": 1.99, "cell's_moment_μB": 0, "lowest_empty_level": {"over_the_film's_valence_edge_eV": 2.86, "share_on_the_guest": 0.45}, "atoms_within_3.6_Å_of_the_guest_xyz": "O -2.07 0.51 0.49; O 0.54 -0.18 2.15; O 1.79 1.23 -0.54; O -1.09 -1.90 0.92; O -0.89 -1.63 -1.83; Al 0.33 -2.08 2.06; O 0.69 2.54 1.43; Al -2.67 -1.19 0.69; O -0.57 2.71 -1.16; Al 1.06 2.86 -0.38; O 2.83 -1.04 0.64; O 1.04 -3.00 0.58; O 0.77 0.15 -3.17; Al 0.55 -1.57 -2.83; Mg -0.73 -3.19 -0.58; Al 3.35 0.74 0.25; Al 0.23 1.18 3.28; O 1.86 -2.32 -1.91; Mg 2.22 1.35 -2.47"}, "cell 2": {"from_its_crystal_eV": 1.48, "charge_correction_in_that_eV": 1.36, "film's_bonds_changed": {"broken": {"Al–O": 10, "Mg–O": 12}, "made": {"Al–O": 12, "Mg–O": 12}}, "neighbours_Å": "O 2.12, O 2.22, O 2.31, O 2.43", "guest's_Bader_charge_e": 1.95, "cell's_moment_μB": 0, "atoms_within_3.6_Å_of_the_guest_xyz": "O 1.74 -0.15 -1.20; O 1.26 -0.48 1.76; O 0.22 -2.29 0.27; O -0.62 1.46 1.84; O -0.69 -1.48 -2.47; O 0.63 2.90 -1.10; Al 1.92 -2.12 1.40; Al -2.27 0.70 2.16; O -3.11 -0.36 0.96; Al -0.32 -2.93 -1.43; O -1.40 -0.81 2.88; Al 3.16 0.76 -0.75; O 2.91 1.38 0.89; Mg -0.73 -2.54 2.06; Mg 1.19 -0.84 -3.07; O -2.67 1.99 -0.95; Mg 0.28 0.50 3.41"}}}, "+4": {"mean_from_its_crystal_eV": {"r²SCAN": 5.69, "r²SCAN+rVV10": 5.28, "PBEsol": 4.79}, "mean_from_the_free_atom_eV": {"r²SCAN": 3.41, "r²SCAN+rVV10": 2.73, "PBEsol": 1.89, "HSE06": 2.54, "DD-PBE0": 2.02}, "r²SCAN_lowest_sites": {"cell 1": {"from_its_crystal_eV": 6.74, "charge_correction_in_that_eV": 2.77, "film's_bonds_changed": {"broken": {"Mg–O": 5}, "made": {"Mg–O": 6}}, "neighbours_Å": "O 2.12, O 2.19, O 2.19, O 2.27, O 2.37, O 2.52", "guest's_Bader_charge_e": 2.17, "cell's_moment_μB": 1.0, "guest's_Hirshfeld_moment_μB": 0.16, "highest_filled_level": {"over_the_film's_valence_edge_eV": -1.32, "share_on_the_guest": 0.18}, "lowest_empty_level": {"over_the_film's_valence_edge_eV": -0.67, "share_on_the_guest": 0.19}, "atoms_within_3.6_Å_of_the_guest_xyz": "O 0.51 -0.46 -2.01; O -1.34 1.72 0.13; O 0.93 -0.12 1.99; O -0.92 -1.67 1.22; O 1.86 1.45 -0.21; O -2.03 -0.73 -1.29; O 2.23 -1.78 -0.44; Al 0.15 1.34 2.65; Al -2.58 1.05 -1.11; Mg 2.14 0.74 -2.07; Al 0.46 -1.90 2.46; Al -1.01 -0.22 -2.99; Mg 1.09 -2.41 -1.85; O -1.46 1.45 -2.49; O 0.64 2.79 1.76; O -1.62 0.94 2.82; O -3.42 0.44 0.41; Al 1.48 3.19 0.23; Al -3.30 -1.34 0.08; Al 3.24 1.10 1.00"}, "cell 2": {"from_its_crystal_eV": 4.63, "charge_correction_in_that_eV": 2.37, "film's_bonds_changed": {"broken": {"Al–O": 9, "Mg–O": 9}, "made": {"Al–O": 8, "Mg–O": 8}}, "neighbours_Å": "O 2.15, O 2.22, O 2.45, O 2.51, O 2.55", "guest's_Bader_charge_e": 1.96, "cell's_moment_μB": 1.0, "atoms_within_3.6_Å_of_the_guest_xyz": "O 1.53 -0.57 -1.41; O 0.94 -0.76 1.86; O -0.01 -2.44 0.30; O -0.91 1.45 1.84; O 2.29 0.92 0.66; O 0.36 2.54 -1.02; Al 2.85 0.47 -0.95; O -0.96 -1.55 -2.53; Al 1.64 -2.38 1.40; Al -0.52 -2.87 -1.39; Al -2.54 0.63 2.09; Mg 0.11 0.43 3.34; O -1.74 -0.87 2.78; Mg -0.99 -2.57 2.06; Mg 1.96 2.85 0.18; Al 2.74 0.00 2.18; Mg 0.87 -0.90 -3.35"}}}}, "doubts": ["Some of these results are doubtful; see the notes after them."], "notes_on_the_results": {"doubts": ["At charge +2, the cells' sites rank quite differently in DD-PBE0 than in r²SCAN, so the mean there is probably too high, and its levels unsure.", "At charge +4 in cell 1, the program questions the state or energy in PBEsol (unconfirmed_state).", "At charge +4 in cell 2, in r²SCAN, r²SCAN+rVV10 and PBEsol, a hole lies in the film, or in a new bond between its anions.", "At charge +4 in cell 2, in HSE06 and DD-PBE0, much of the spin lies in the film, away from the guest."]}, "run_times": ["the guest's starting places, by geometry alone, 2 runs: 4 to 7 s each on 4 vCPUs (AMD EPYC 9755).", "relaxations with a learned potential, and not DFT, 24 runs (106 atoms): 6 to 41 s each on one shared H100.", "relaxations at each charge, in r²SCAN at the searches' cutoff, in our DFT code, 2 runs (106 atoms): 156 to 197 s each on one H100.", "relaxations at each charge, in r²SCAN at the searches' cutoff, in our DFT code, 13 runs (106 atoms): 141 to 1,283 s each on 4 vCPUs (AMD EPYC 9755).", "relaxations of the film with the guest taken out, in r²SCAN at the searches' cutoff, in our DFT code, 9 runs (105 atoms): 107 to 850 s each on 4 vCPUs (AMD EPYC 9755).", "single points in r²SCAN, with the search for lower states, in our DFT code, 9 runs (105 atoms): 32 to 270 s each on 8 vCPUs (AMD EPYC 9755).", "single points in r²SCAN, then r²SCAN+rVV10, then PBEsol, with the search for lower states, in our DFT code, 14 runs (105 to 106 atoms): 49 to 453 s each on 8 vCPUs (AMD EPYC, AMD EPYC 9755, AMD EPYC 9845).", "single points in HSE06, then DD-PBE0, with the search for lower states, in our DFT code, 2 runs (105 atoms): 14 to 19 s each on one H200.", "single points in HSE06, then DD-PBE0, with the search for lower states, in our DFT code, 12 runs (106 atoms): 14 to 41 s each on one H100.", "the free atom in r²SCAN, in our DFT code (1 atoms): 50 s on 8 vCPUs (AMD EPYC).", "the free atom in r²SCAN+rVV10, in our DFT code (1 atoms): 84 s on 8 vCPUs (AMD EPYC).", "the free atom in PBEsol, in our DFT code (1 atoms): 26 s on 8 vCPUs (AMD EPYC).", "the free atom in HSE06, in our DFT code (1 atoms): 40 s on 8 vCPUs (AMD EPYC).", "the free atom in DD-PBE0, in our DFT code (1 atoms): 37 s on 8 vCPUs (AMD EPYC).", "the guest's own crystal, relaxed in r²SCAN, in our DFT code (2 atoms): 26 s on 8 vCPUs (AMD EPYC).", "the guest's own crystal, relaxed in r²SCAN+rVV10, in our DFT code (2 atoms): 35 s on 8 vCPUs (AMD EPYC).", "the guest's own crystal, relaxed in PBEsol, in our DFT code (2 atoms): 16 s on 8 vCPUs (AMD EPYC)."]}